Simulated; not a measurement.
{"formula": "Tl2Cu2US4", "space_group": "C2/m", "property": "band gap", "method": {"name": "HSE06, without phonons or spin–orbit coupling", "program": "dft", "known_error": "We have no test on such magnets, and in our tests on four magnetic dioxides of actinides HSE06 missed the measured gap by 0.3 eV on average."}, "notes": ["The least direct gap is taken within one spin.", "Spin–orbit coupling, which is left out, may narrow this gap.", "In our tests on 202 insulators with thallium, it took 0.15 eV off the gap in the median, and up to 1.0.", "HSE06 with spin–orbit coupling isn't set up here for magnets.", "Coordinates of k are in the reciprocal axes of the conventional cell.", "The remaining notes are on the crystal's structure and ground state.", "A partly filled 5f shell has several states in r²SCAN, and a calculation can end in one that is up to 0.1 eV per atom above the lowest, with another gap and another ranking of the magnetic orders.", "The ground state's moments on uranium are the spins alone, without the orbital moments that spin–orbit coupling brings. The real moments on uranium, and their order, may be quite different, or they may vanish.", "r²SCAN puts the filled 5f levels of uranium too high and the empty ones too low, so the real gap may be much wider than r²SCAN's.", "The ground state's two gaps alone don't show whether spin–orbit coupling has inverted the bands.", "r²SCAN can choose the wrong magnetic order, or give one to a crystal that really has none."], "caution": "The crystal's structure or ground state is in some doubt; see the notes after the results.", "structure": {"cell": {"a": 14.298, "b": 3.959, "c": 7.68, "beta": 109.27}, "sites": [["Tl", "4i", 0.1392, 0, 0.5731], ["Cu", "4i", 0.3176, 0, 0.0137], ["U", "2a", 0, 0, 0], ["S", "4i", 0.1983, 0, 0.1667], ["S", "4i", 0.4756, 0, 0.2275]], "relaxed_in": "r²SCAN", "starting_structure": "a calculated one from the Alexandria database"}, "values": {"band_gap_eV": 1.92, "gap_type": "indirect", "valence_top_at": "zone-boundary point k = (0, 0, 0.5)", "conduction_bottom_at": "zone-boundary point k = (0.5, 0.5, 0)", "least_direct_gap_eV": 2.13, "least_direct_gap_at": "Γ", "band_gap_with_spin_orbit_eV": null}, "ground_state": {"method": "r²SCAN", "program": "dft", "energy_above_hull_meV_per_atom": 0, "band_gap_eV": 0.37, "band_gap_with_spin_orbit_eV": 0.14, "magnetic_order": "ferromagnetic", "kind_of_order_is_decided_in_this_method": false}, "notes_on_the_results": {"notes": ["Both edges belong to the majority spin.", "The remaining notes are on the crystal's structure and ground state.", "The magnetic order is undecided, since the lowest states are too close to rank with confidence.", "The gap depends on the order: in r²SCAN and on the same k-points, another state, with opposed spins and no net moment, has a gap that is 0.09 eV wider."]}, "run_times": {"this_property": ["HSE06 single point with band energies, 2 runs (9 atoms, 36 k-points, bands at 6 k-points, spin-polarised): 5.3 to 25 min each on 16 vCPUs (Intel Xeon).", "PBEsol+U single point, with its SCF unconverged (9 atoms, 16 k-points, spin-polarised): 33 s on 4 vCPUs (Intel Xeon).", "PBEsol+U single point, 2 runs (9 atoms, 16 k-points, spin-polarised): 10 to 79 s each on 4 vCPUs (Intel Xeon).", "PBEsol+U search for the lowest filling of the orbitals (9 atoms, 16 k-points, spin-polarised, light settings): 1.9 min on 4 vCPUs (AMD EPYC).", "Together these used 8.3 vCPU-hours."]}}